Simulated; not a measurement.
{"formula": "Al2S3", "space_group": "I4_1/amd", "property": "Seebeck coefficient against doping and temperature", "of": {"carriers": "electrons"}, "method": {"name": "Boltzmann equation at a constant relaxation time, on r²SCAN's bands with spin–orbit coupling", "program": "The DFT code and BoltzTraP2 26.3.1", "known_error": "In our only tests with gaps over 1 eV in r²SCAN, on three oxides and TiCoSb, whose gaps reach 2.2 eV, it fell short of all 14 measured coefficients, typically by a third. Our checks add no k-points between the lines that a note describes, so a value can occasionally be off by several times what they show, above all where many bands cross near an edge, as in a supercell."}, "notes": ["Each mass is that of one parabolic band with as many electrons and the same conductivity or Seebeck coefficient.", "The values without an axis are for grains of all orientations side by side.", "While one sign of carrier conducts, the coefficient depends on how the relaxation time changes with energy, and not on its length. The second set of values has scattering in proportion to the density of states, which in doped crystals missed measurements by more, nearly always falling short, and sometimes had the wrong sign.", "Doping only moves the Fermi level in the static crystal's bands, which is crude at 10²¹ per cm³. Phonon drag and polarons are left out, and whether the crystal can be so doped or so heated isn't calculated.", "The remaining notes are on the crystal's structure and ground state.", "The gap in r²SCAN is typically 20 to 30% too narrow, by our tests."], "structure": {"origin_choice": 2, "cell": {"a": 7.049, "c": 29.966}, "sites": [["Al", "8c", 0, 0, 0], ["Al", "8e", 0, 0.25, 0.2047], ["Al", "16h", 0, 0.0204, 0.6683], ["S", "16h", 0, 0.0072, 0.7496], ["S", "16h", 0, 0.013, 0.078], ["S", "16h", 0, 0.0192, 0.4131]], "relaxed_in": "r²SCAN", "starting_structure": "a calculated one from the Materials Project"}, "values": {"net_doping_per_cm3": [1e+18, 1e+19, 1e+20, 1e+21], "seebeck_coefficient_microvolt_per_K": {"300 K": [-396, -212, -98, -26], "600 K": [-526, -333, -168, -50], "900 K": [-597, -400, -217, -75]}, "seebeck_coefficient_with_scattering_by_density_of_states_microvolt_per_K": {"300 K": [-329, -143, -42, -12], "600 K": [-429, -237, -92, -22], "900 K": [-501, -306, -138, -34]}, "seebeck_coefficient_by_axis_microvolt_per_K": {"a": {"300 K": [-392, -207, -92, -27], "600 K": [-518, -325, -161, -53], "900 K": [-591, -394, -213, -79]}, "c": {"300 K": [-411, -231, -114, null], "600 K": [-552, -358, -182, null], "900 K": [-613, -416, -225, null]}}, "conductivity_over_relaxation_time_1e18_per_ohm_m_s": {"300 K": [0.071, 0.7, 6.7, 55], "600 K": [0.068, 0.67, 6.5, 54], "900 K": [0.065, 0.65, 6.3, 53]}, "conductivity_over_relaxation_time_by_axis_1e18_per_ohm_m_s": {"a": {"300 K": [0.084, 0.82, 7.3, 57], "600 K": [0.076, 0.75, 7.0, 57], "900 K": [0.07, 0.69, 6.6, 56]}, "c": {"300 K": [0.045, 0.46, 5.6, null], "600 K": [0.052, 0.53, 5.7, null], "900 K": [0.055, 0.55, 5.6, null]}}, "fermi_level_above_the_conduction_band_bottom_eV": {"300 K": [-0.05, 0.02, 0.14, 0.45], "600 K": [-0.16, -0.04, 0.12, 0.45], "900 K": [-0.31, -0.13, 0.08, 0.43]}, "conductivity_mass_in_electron_masses": {"300 K": [0.4, 0.4, 0.42, 0.51], "600 K": [0.42, 0.42, 0.43, 0.52], "900 K": [0.44, 0.44, 0.45, 0.53]}, "seebeck_mass_in_electron_masses": {"300 K": [0.47, 0.5, 0.76, 0.87], "600 K": [0.65, 0.66, 0.77, 0.85], "900 K": [0.74, 0.75, 0.8, 0.86]}, "highest_power_factor_over_relaxation_time_1e10_W_per_m_K2_s": {"300 K": 6.7, "600 K": 20, "900 K": 36}, "doping_at_that_power_factor_per_cm3": {"300 K": 1e+20, "600 K": 2e+20, "900 K": 3e+20}, "seebeck_coefficient_at_that_power_factor_microvolt_per_K": {"300 K": -85, "600 K": -119, "900 K": -135}, "with_a_coefficient_of_at_least_100_microvolt_per_K": {"highest_power_factor_over_relaxation_time_1e10_W_per_m_K2_s": {"300 K": 6.5}, "doping_at_that_power_factor_per_cm3": {"300 K": 1e+20}, "seebeck_coefficient_at_that_power_factor_microvolt_per_K": {"300 K": -100}}, "gap_of_these_bands_eV": 2.07}, "ground_state": {"method": "r²SCAN", "program": "dft", "energy_above_hull_meV_per_atom": 0, "magnetic_order": "none"}, "notes_on_the_results": {"notes": ["The bands have a gap of 2.07 eV, against a gap of 2.07 eV without spin–orbit coupling.", "The sums count the calculated bands' states within 1.2 eV of the band edges, with BoltzTraP2's limit on the Fermi function's argument (fd._FD_XMAX) set to 60. For the second set, our script finds the mean squared velocity at each energy in bins of 0.005 meV, on up to eight randomly shifted k-meshes.", "BoltzTraP2 interpolated the bands from 412 k-points that symmetry leaves distinct, and misses further points near the edges by about 1 meV. The crystal's lattice planes lie up to 15.0 Å apart, so each k-point near a band edge was put on a line of 16 across the zone, at right angles to those planes. As a check, the sums were repeated with lines of half as many, and with a Fourier series that is smoother from one line to the next, each time with other random shifts. That changes the given tables of Seebeck coefficients and conductivities by 5% or less, with a coefficient's size taken as at least 86 μV/K and at most 500. Any that it changes by over 5%, or doesn't give, is null, as is an axis's coefficient wherever its conductivity is. So is any mass or power factor that rests on one, or itself changes by over 10%, or whose best doping isn't settled.", "The highest power factor is sought among the dopings of 10¹⁷ to 10²¹ per cm³ that give the coefficient the carriers' own sign, and leave the Fermi level within 0.5 eV of the gap. At 300 K its coefficient is under 100 μV/K in size, so the carriers' own conduction of heat would leave a poor thermoelectric."]}, "run_times": {"this_property": ["r²SCAN+SOC single point with band energies, 3 runs (40 atoms, 25 k-points): from 72 s (bands at 12 k-points) to 2.5 min (bands at 114 k-points) on 16 vCPUs, summing to 5.3 min.", "r²SCAN+SOC single point with band energies, 2 runs (40 atoms, 25 k-points, bands at 127 k-points): 7.5 min each on 16 vCPUs (Intel Xeon).", "BoltzTraP2, band interpolation and Boltzmann transport, 3 runs (40 atoms, 21 bands): from 9 s (215 irreducible k-points) to 15 s (412 irreducible k-points) on 4 vCPUs (AMD EPYC), summing to 35 s.", "Together these used 5.4 vCPU-hours."]}}